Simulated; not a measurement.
{"formula": "TlPdCl6", "space_group": "C2/m", "property": "relaxed structure and formation energy", "method": {"name": "r²SCAN+rVV10", "program": "our DFT code", "known_error": "On layered crystals in our tests, it missed measured formation enthalpies by 0.08 eV per atom and volumes by 1.9% on average. Its competing phases and elements may have used any of our builds. Put on one zero, their energies agreed within 0.13 meV per atom in nine of ten, but about one magnetic run in fifty ended in another state."}, "notes": ["A learned potential took the relaxation's first steps, and DFT finished it. No distortion of lower symmetry was looked for, except any that an order of spins or orbitals brings, so the crystal may be unstable against one.", "The values with spin–orbit coupling rest on a further run, with no atom moved and the spins started along c. All the others leave it out. In our tests on six compounds, our DFT code and VASP differed by 0.01 eV per atom on average in the coupling's effect on the formation energy.", "The hull is built from a list of measured and predicted phases of these elements, in the same method. Most of those were relaxed by a learned potential and then loosely by DFT, which in a few left the potential's cell as it was.", "In our tests the cohesive energies of 22 transition metals missed by 0.4 eV per atom on average, and a compound carries its elements' errors in proportion.", "Without spin–orbit coupling, which lowers free atoms of Tl, Pb, Bi and Po, the cohesive energy is too high.", "A label such as Cl1 counts that element's sites, in the structure's order.", "Our list of phases has no other structure of this formula, so none was compared.", "Its gap is called direct or indirect in the zone of the magnetic cell, which is 4 times as large as the crystal's primitive cell and folds its bands.", "Without a U, the gap in r²SCAN+rVV10 of a compound with moments on an open d shell can be several times too narrow.", "r²SCAN+rVV10 can choose the wrong magnetic order, or give one to a crystal that really has none."], "caution": "Some of these results are doubtful; see the notes after them.", "structure": {"cell": {"a": 6.301, "b": 10.39, "c": 6.27, "beta": 107.84}, "sites": [["Tl", "2a", 0, 0, 0], ["Pd", "2d", 0, 0.5, 0.5], ["Cl", "4i", 0.2438, 0, 0.7429], ["Cl", "8j", 0.2141, 0.3393, 0.7262]], "relaxed_in": "r²SCAN+rVV10", "before_relaxation": {"source": "a calculated one from the Alexandria database", "space_group": "C2/m", "cell": {"a": 6.392, "b": 11.614, "c": 6.389, "beta": 106.98}, "sites": [["Tl", "2a", 0, 0, 0], ["Pd", "2d", 0, 0.5, 0.5], ["Cl", "4i", 0.2481, 0, 0.7476], ["Cl", "8j", 0.2146, 0.3558, 0.7179]]}}, "values": {"formation_energy_eV_per_atom": -0.739, "energy_above_hull_meV_per_atom": 60, "cohesive_energy_eV_per_atom": 2.57, "band_gap_eV": 0.52, "gap_is_direct": true, "least_direct_gap_eV": 0.52, "density_g_per_cm3": 4.45, "volume_Å3_per_atom": 24.42, "magnetic_order": "antiferromagnetic", "kind_of_order_is_decided_in_this_method": false, "net_moment_μB_per_formula_unit": 0.0, "formation_energy_with_spin_orbit_eV_per_atom": -0.729, "band_gap_with_spin_orbit_eV": 0.51, "dimensions_of_bonding": 2, "is_polar": false, "nearest_neighbours_Å": {"Pd–Cl": 2.33, "Tl–Cl": 2.55}, "neighbours": {"Tl": "6 Cl (2 at 2.55 and 4 at 2.66 Å) [TlCl₆ octahedron, angles 78 to 102°]", "Pd": "6 Cl (4 at 2.33 and 2 at 2.54 Å) [PdCl₆ octahedron]", "Cl1": "1 Pd at 2.54 Å and 1 Tl at 2.55 Å (Pd–Cl–Tl 178°)", "Cl2": "1 Pd at 2.33 Å and 1 Tl at 2.66 Å (Pd–Cl–Tl 95°)"}, "shortest_distances_of_other_pairs_Å": {"Tl–Pd": 3.7}, "lowest_mixture_of_other_formulas": [{"formula": "PdCl3", "space_group": "C2/c", "share_of_atoms": 0.5, "formation_energy_eV_per_atom": -0.661, "structure_is_by_analogy": true}, {"formula": "TlCl3", "space_group": "C2/m", "share_of_atoms": 0.5, "formation_energy_eV_per_atom": -0.939, "structure_is_from": "the Materials Project"}], "energy_above_that_mixture_meV_per_atom": 60}, "notes_on_the_results": {"notes": ["Through its 6 Cl, Tl shares edges with 2 Pd, and corners with 2 Pd. Through its 6 Cl, Pd shares edges with 2 Tl, and corners with 2 Tl.", "The strongest bonds, judged by their lengths, form layers, and the shortest contact between those is Cl–Cl at 3.53 Å.", "The formation energy is relative to hcp Tl, fcc Pd (ferromagnetic in r²SCAN+rVV10, unlike the real metal; the moments lower that metal by about 10 meV per Pd atom) and Cl₂ molecules.", "The magnetic order is undecided, since the lowest states are too close to rank with confidence.", "The gap depends on the order: in r²SCAN+rVV10 and on the same k-points, another state, with a net moment of 1.0 μB per formula unit, has a gap that is 0.06 eV narrower.", "Spin–orbit coupling changes the gap by at most a third, and on average narrows the direct gaps by under a third of the least one, so the bands are taken not to be inverted by it. Its band edges weren't searched for again with spin–orbit coupling, so its gap with that may be too wide."]}, "run_times": {"relaxation_and_ground_state": ["The learned potential PET-MAD, first guess at the structure, which DFT may not use (8 atoms): 13 s on 4 vCPUs (AMD EPYC).", "Our DFT code, r²SCAN+rVV10 single point, 6 runs (8 atoms): from 7 s (4×4×4 k-mesh, light settings) to 12 s (96 k-points, spin-polarised, light settings) on 4 vCPUs (Intel Xeon), summing to 62 s.", "Our DFT code, r²SCAN+rVV10 single point, 12 runs (spin-polarised): from 6 s (8 atoms, 128 k-points, light settings) to 21 s (32 atoms, 16 k-points, light settings) on 16 vCPUs, summing to 2.1 min.", "Our DFT code, r²SCAN+rVV10 relaxation, 4 runs (spin-polarised): from 16 s (16 atoms, 96 k-points, 2 steps) to 58 s (32 atoms, 48 k-points, 2 steps) on 16 vCPUs (Intel Xeon), summing to 1.9 min.", "Our DFT code, r²SCAN+rVV10 single point with band energies, 4 runs (32 atoms, spin-polarised): from 13 s (16 k-points, bands at 16 k-points) to 2.0 min (48 k-points, bands at 76 k-points) on 16 vCPUs, summing to 3.6 min.", "Our DFT code, r²SCAN+rVV10+SOC single point with band energies (32 atoms, 16 k-points, bands at 16 k-points): 94 s on 16 vCPUs (Intel Xeon).", "Together these used 2.5 vCPU-hours."]}}